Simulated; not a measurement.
{"formula": "Na2SnO3", "space_group": "C2/c", "property": "band gap", "method": {"name": "HSE06, without phonons or spin–orbit coupling, but for the values that name the coupling", "program": "dft"}, "notes": ["The change that spin–orbit coupling makes to the gap is from HSE06 made self-consistent with it.", "Coordinates of k are in the reciprocal axes of the conventional cell."], "values": {"band_gap_eV": 4.39, "gap_type": "indirect", "valence_top_at": "zone-boundary point k = (0, 1, 0)", "conduction_bottom_at": "Γ", "least_direct_gap_eV": 4.43, "least_direct_gap_at": "Γ", "band_gap_with_spin_orbit_eV": 4.39, "least_direct_gap_with_spin_orbit_eV": 4.43}, "measured": ["Measured: band gap 4.2 eV (powder, diffuse reflectance at room temperature)."], "structure": {"cell": {"a": 5.53, "b": 9.587, "c": 11.031, "beta": 99.8}, "sites": [["Na", "4c", 0.25, 0.25, 0], ["Na", "4e", 0, 0.5853, 0.25], ["Na", "8f", 0.2369, 0.4212, 0.4998], ["Sn", "4e", 0, 0.2511, 0.25], ["Sn", "4e", 0, 0.9184, 0.25], ["O", "8f", 0.0954, 0.0847, 0.1438], ["O", "8f", 0.1472, 0.4009, 0.1431], ["O", "8f", 0.1488, 0.2304, 0.6444]], "relaxed_in": "r²SCAN", "starting_structure": "a calculated one from the Materials Cloud three-dimensional crystals database, as copied in the data set Massive Atomic Diversity"}, "ground_state": {"method": "r²SCAN", "program": "dft", "energy_above_hull_meV_per_atom": 0, "band_gap_eV": 3.42, "band_gap_with_spin_orbit_eV": 3.43, "magnetic_order": "none"}, "notes_on_the_results": {"on_the_method": {"known_error": "In our tests on crystals other than halides to which it gave 4 to 6 eV, HSE06 missed 14 measured band gaps by 0.4 eV on average, nearly always too narrow, and 28 edges of absorption by as much, either way."}}, "run_times": {"this_property": ["HSE06 single point with band energies (24 atoms, 24 k-points, bands at 5 k-points): 41 s on 16 vCPUs (AMD EPYC).", "HSE06 single point (24 atoms, 12 k-points): 18 s on 16 vCPUs (Intel Xeon).", "HSE06+SOC single point (24 atoms, 12 k-points): 70 s on 16 vCPUs (AMD EPYC).", "Together these used 34 vCPU-minutes."]}}